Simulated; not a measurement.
{"formula": "Ba2Pt4In3Bi", "space_group": "P-4m2", "property": "relaxed structure and formation energy", "method": {"name": "r²SCAN", "program": "dft", "known_error": "On alloys and other crystals with few anions or none in our tests, it missed measured formation enthalpies by 0.05 eV per atom and volumes by 1.5% on average. Its competing phases and elements may have used any of our builds. Put on one zero, their energies agreed within 0.13 meV per atom in nine of ten, but about one magnetic run in fifty ended in another state."}, "notes": ["A learned potential took the relaxation's first steps, and DFT finished it. No distortion of lower symmetry was looked for, except any that an order of spins or orbitals brings, so the crystal may be unstable against one.", "The values with spin–orbit coupling rest on a further run, with no atom moved. All the others leave it out. In our tests on four compounds of Pb, formation energies lay 0.12 eV per atom below measured enthalpies on average without the coupling, and 0.03 below with it.", "The hull is built from a list of measured and predicted phases of these elements, in the same method. Most of those were relaxed by a learned potential and then loosely by DFT, which in a few left the potential's cell as it was.", "In our tests the cohesive energies of 22 transition metals missed by 0.4 eV per atom on average, and a compound carries its elements' errors in proportion.", "Without spin–orbit coupling, which lowers free atoms of Tl, Pb, Bi and Po, the cohesive energy is too high.", "The states at the Fermi level are averaged over about 0.1 eV.", "A label such as Pt1 counts that element's sites, in the structure's order.", "Our list of phases has no other structure of this formula, so none was compared."], "structure": {"cell": {"a": 4.86, "c": 10.581}, "sites": [["Ba", "2g", 0, 0.5, 0.2366], ["Pt", "1a", 0, 0, 0], ["Pt", "1b", 0.5, 0.5, 0], ["Pt", "2g", 0, 0.5, 0.6283], ["In", "1c", 0.5, 0.5, 0.5], ["In", "2g", 0, 0.5, 0.8833], ["Bi", "1d", 0, 0, 0.5]], "relaxed_in": "r²SCAN", "before_relaxation": {"source": "a calculated one from the Alexandria database", "space_group": "P-4m2", "cell": {"a": 4.896, "c": 10.696}, "sites": [["Ba", "2g", 0, 0.5, 0.2364], ["Pt", "1a", 0, 0, 0], ["Pt", "1b", 0.5, 0.5, 0], ["Pt", "2g", 0, 0.5, 0.6293], ["In", "1c", 0.5, 0.5, 0.5], ["In", "2g", 0, 0.5, 0.8831], ["Bi", "1d", 0, 0, 0.5]]}}, "values": {"formation_energy_eV_per_atom": -0.771, "energy_above_hull_meV_per_atom": 36, "cohesive_energy_eV_per_atom": 4.4, "band_gap_eV": 0.0, "states_at_fermi_level_per_eV_per_atom": 0.36, "unenhanced_sommerfeld_coefficient_mJ_per_K2_per_mol_of_atoms": 0.86, "density_g_per_cm3": 10.69, "volume_Å3_per_atom": 24.99, "magnetic_order": "none", "formation_energy_with_spin_orbit_eV_per_atom": -0.721, "band_gap_with_spin_orbit_eV": 0.0, "states_at_fermi_level_with_spin_orbit_per_eV_per_atom": 0.4, "dimensions_of_bonding": 3, "is_polar": false, "nearest_neighbours_Å": {"Pt–In": 2.7, "Pt–Bi": 2.78, "Ba–Pt": 3.49}, "neighbours": {"Ba": "8 Pt (4 at 3.49 and 4 at 3.72 Å), 7 In (4 at 3.66, 2 at 3.70 and 1 at 3.74 Å) and 2 Bi at 3.70 Å", "Pt1 and Pt2": "4 In at 2.73 Å, 4 Pt at 3.44 Å and 4 Ba at 3.49 Å", "Pt3": "3 In (1 at 2.70 and 2 at 2.78 Å), 2 Bi at 2.78 Å and 4 Ba at 3.72 Å", "In1": "4 Pt at 2.78 Å, 4 Bi at 3.44 Å and 4 Ba at 3.70 Å", "In2": "5 Pt (1 at 2.70 and 4 at 2.73 Å) and 5 Ba (4 at 3.66 and 1 at 3.74 Å)", "Bi": "4 Pt at 2.78 Å, 4 In at 3.44 Å and 4 Ba at 3.70 Å"}, "lowest_mixture_of_other_formulas": [{"formula": "PtIn", "space_group": "P6_3/mmc", "share_of_atoms": 0.492, "formation_energy_eV_per_atom": -0.626, "structure_is_from": "OQMD"}, {"formula": "Ba5Bi4", "space_group": "Cmce", "share_of_atoms": 0.225, "formation_energy_eV_per_atom": -1.181, "structure_is_by_analogy": true}, {"formula": "BaPt2", "space_group": "Fd-3m", "share_of_atoms": 0.175, "formation_energy_eV_per_atom": -0.863, "structure_is_from": "the Materials Project"}, {"formula": "Ba4Pt9In13", "space_group": "P-6m2", "share_of_atoms": 0.108, "formation_energy_eV_per_atom": -0.765, "structure_is_by_analogy": true}], "energy_above_that_mixture_meV_per_atom": 36}, "notes_on_the_results": {"notes": ["The formation energy is relative to bcc Ba, fcc Pt, tetragonal In and rhombohedral Bi.", "No lower state came from starting with parallel spins."]}, "run_times": {"relaxation_and_ground_state": ["The learned potential PET-MAD, first guess at the structure, which DFT may not use (10 atoms): 13 s on 4 vCPUs (AMD EPYC).", "r²SCAN single point, 5 runs (10 atoms): from 14 s (128 k-points, light settings) to 28 s (128 k-points, spin-polarised, light settings) on 4 vCPUs (AMD EPYC), summing to 1.9 min.", "r²SCAN relaxation (10 atoms, 192 k-points, 4 steps): 14 s on 16 vCPUs (AMD EPYC).", "r²SCAN single point with band energies (10 atoms, 192 k-points, bands at 101 k-points): 16 s on 16 vCPUs (AMD EPYC).", "r²SCAN single point with density of states (10 atoms, 72 k-points, 576-point k-mesh for the density of states): 35 s on 4 vCPUs (AMD EPYC).", "r²SCAN+SOC single point with density of states (10 atoms, 72 k-points, 576-point k-mesh for the density of states): 33 s on 16 vCPUs (AMD EPYC).", "Together these used 28 vCPU-minutes."]}}